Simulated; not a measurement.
{"formula": "Ti2Ga2Al", "space_group": "Cmc2_1", "property": "Bader charges", "method": {"name": "r²SCAN, with Bader's analysis of the density", "program": "our DFT code", "known_error": "In our tests on over 100 crystals, our DFT code's and VASP's mean charges of an element differed by 0.01 e in the median, and by about 0.3 e at most, in perchlorates, where our DFT code's match a calculation with all the electrons."}, "notes": ["Sites are numbered by element in the order of the structure's list, and are given only where an element's atoms differ by 0.05 e or more.", "A Bader charge is not an oxidation state: in a salt it's usually smaller, and in an alloy it also counts how the atoms share the space.", "Our own script averages the atoms' charges, and gives any maximum of the density on a bond between two like atoms of a non-metal or metalloid to those atoms.", "Electrons between the atoms, as in an electride, count as an atom's unless the density has a maximum there."], "structure": {"cell": {"a": 3.953, "b": 14.582, "c": 5.483}, "sites": [["Ti", "4a", 0, 0.0836, 0], ["Ti", "4a", 0, 0.2865, 0.2639], ["Ga", "4a", 0, 0.3252, 0.743], ["Ga", "4a", 0, 0.484, 0.2248], ["Al", "4a", 0, 0.1131, 0.5069]], "relaxed_in": "r²SCAN", "starting_structure": "a calculated one from the Alexandria database"}, "values": {"mean_charges_e": {"Ti": 1.09, "Ga": -1.31, "Al": 0.43}, "charges_of_unlike_sites_e": {"Ga1": -1.61, "Ga2": -1.0}, "mean_basin_volumes_Å3": {"Ti": 12.0, "Ga": 20.8, "Al": 13.5}}, "ground_state": {"method": "r²SCAN", "program": "our DFT code", "energy_above_hull_meV_per_atom": 41, "magnetic_order": "none"}, "notes_on_the_results": {"notes": ["The remaining notes are on the crystal's structure and ground state.", "Another structure of this formula, one from OQMD in space group P4/m, lies 33 meV per atom below the crystal."]}, "run_times": {"this_property": ["Our DFT code, r²SCAN single point with Bader charges (10 atoms, 560 k-points): 75 s on 4 vCPUs (Intel Xeon)."]}}